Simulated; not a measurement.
{"formula": "LiNO3", "space_group": "R-3c", "property": "phonon spectrum", "method": {"name": "harmonic phonons by finite displacements in r²SCAN", "program": "The DFT code for the forces and phonopy 4.13 for the interpolation, with our own scripts for the force constants and sums", "known_error": "In our tests of r²SCAN on insulators without moments, the highest optical frequency at Γ, without any longitudinal shift, was typically 1.3% from the measured one (91 crystals) and the entropy at 298 K 1.2% (62), with nine in ten within about 6 and 4%, but one soft polar mode was 30% too low."}, "notes": ["The force constants are from frozen waves at 8 distinct wavevectors, on a superlattice that is at least 14 Å across.", "The LO–TO splitting is from Born charges and ε∞ found by perturbation theory with r²SCAN.", "The optical frequencies at Γ are without the shift of the longitudinal modes.", "The sums over the modes are given whether or not the crystal survives to each temperature, and leave out anharmonicity and thermal expansion.", "An instability between the calculated wavevectors could be missed, as could a weak one to a uniform strain.", "The Debye temperature is that of a Debye spectrum with the same mean frequency, and can lie far from the usual one, which rests on the sound waves.", "The dispersion's lines are in the reciprocal axes of the conventional cell, and run from Γ up to the wave that doubles the primitive cell. A point with * is interpolated, which is least sure for the lowest branches, and can make a real mode imaginary. At ζ = 0 the longitudinal modes have their shift for that direction.", "Wavevectors q are in the reciprocal axes of the conventional cell.", "The remaining notes are on the crystal's structure and ground state.", "The gap in r²SCAN is typically 20 to 30% too narrow, by our tests."], "values": {"has_imaginary_modes": false, "highest_frequency_cm-1": 1501, "optical_frequencies_at_gamma_cm-1": [137, 137, 165, 165, 173, 220, 243, 253, 253, 259, 300, 300, 309, 309, 346, 742, 742, 744, 744, 834, 835, 1094, 1096, 1374, 1374, 1406, 1406], "highest_longitudinal_frequency_at_gamma_cm-1": 1501, "frequencies_at_zone_boundary_cm-1": {"q = (0, 0, 3/2)": [94, 94, 94, 94, 168, 168, 207, 207, 215, 215, 215, 215, 305, 305, 305, 305, 369, 369, 743, 743, 743, 743, 839, 839, 1095, 1095, 1390, 1390, 1390, 1390], "q = (1/2, 0, 1/2)": [117, 117, 134, 134, 186, 186, 204, 204, 214, 214, 242, 242, 266, 266, 297, 297, 348, 348, 734, 734, 739, 739, 836, 836, 1093, 1093, 1411, 1411, 1465, 1465], "q = (0, 1/2, 1)": [125, 136, 145, 163, 171, 182, 184, 186, 204, 216, 243, 250, 250, 273, 286, 305, 311, 425, 733, 735, 739, 739, 836, 837, 1092, 1094, 1376, 1410, 1452, 1478]}, "dispersion_cm-1": {"(ζ, 0, 0)": {"ζ = 0": [0, 0, 0, 137, 137, 165, 167, 173, 220, 243, 253, 253, 259, 300, 305, 309, 346, 441, 742, 742, 744, 745, 834, 835, 1094, 1095, 1374, 1406, 1406, 1501], "ζ = 3/4": [92, 111, 138, 145, 156, 161, 181, 200, 216, 220, 225, 244, 278, 283, 300, 304, 361, 364, 738, 740, 740, 741, 837, 837, 1094, 1094, 1389, 1412, 1429, 1440], "ζ = 3/2": [125, 136, 145, 163, 171, 182, 184, 186, 204, 216, 243, 250, 250, 273, 286, 305, 311, 425, 733, 735, 739, 739, 836, 837, 1092, 1094, 1376, 1410, 1452, 1478]}, "(ζ, ζ, 0)": {"ζ = 0": [0, 0, 0, 137, 137, 165, 167, 173, 220, 243, 253, 253, 259, 300, 305, 309, 346, 441, 742, 742, 744, 745, 834, 835, 1094, 1095, 1374, 1406, 1406, 1501], "ζ = 1/3*": [120, 141, 164, 165, 171, 175, 189, 197, 202, 221, 233, 244, 264, 269, 299, 301, 347, 348, 735, 735, 736, 736, 836, 836, 1092, 1093, 1405, 1413, 1462, 1474], "ζ = 1/2": [125, 136, 145, 163, 171, 182, 184, 186, 204, 216, 243, 250, 250, 273, 286, 305, 311, 425, 733, 735, 739, 739, 836, 837, 1092, 1094, 1376, 1410, 1452, 1478]}, "(0, 0, ζ)": {"ζ = 0": [0, 0, 0, 137, 137, 165, 165, 189, 220, 243, 253, 253, 300, 300, 309, 309, 346, 394, 742, 742, 744, 744, 835, 842, 1094, 1095, 1374, 1374, 1406, 1406], "ζ = 3/4*": [45, 45, 92, 128, 128, 181, 181, 195, 213, 227, 243, 243, 302, 302, 308, 308, 353, 386, 743, 743, 744, 744, 836, 841, 1094, 1094, 1379, 1379, 1401, 1401], "ζ = 3/2": [94, 94, 94, 94, 168, 168, 207, 207, 215, 215, 215, 215, 305, 305, 305, 305, 369, 369, 743, 743, 743, 743, 839, 839, 1095, 1095, 1390, 1390, 1390, 1390]}}, "density_of_states": {"bin_width_cm-1": 100, "percent_of_modes": [2, 24, 23, 10, 1, 0, 0, 13, 7, 0, 7, 0, 0, 3, 10, 0]}, "mean_frequency_cm-1": 551, "mean_frequency_by_element_cm-1": {"Li": 300, "N": 959, "O": 498}, "debye_temperature_of_the_mean_frequency_K": 1056, "widest_gap_cm-1": 292, "branch_groups": [{"branches": 18, "range_cm-1": [0, 441], "kinetic_energy_percent": {"O": 59, "Li": 33}}, {"branches": 4, "range_cm-1": [733, 745], "kinetic_energy_percent": {"O": 94}}, {"branches": 2, "range_cm-1": [834, 842], "kinetic_energy_percent": {"N": 76, "O": 23}}, {"branches": 2, "range_cm-1": [1091, 1096], "kinetic_energy_percent": {"O": 100}}, {"branches": 4, "range_cm-1": [1373, 1501], "kinetic_energy_percent": {"N": 71, "O": 28}}], "zero_point_energy_meV_per_atom": 102.4, "vibrational_free_energy_meV_per_atom": {"50 K": 102, "100 K": 101, "200 K": 94, "298 K": 80, "600 K": 7, "1000 K": -138}, "vibrational_entropy_J_per_K_mol_atoms": {"50 K": 0.7, "100 K": 3.8, "200 K": 10.7, "298 K": 16.4, "600 K": 29.1, "1000 K": 40.4}, "isochoric_heat_capacity_J_per_K_mol_atoms": {"50 K": 2.1, "100 K": 7.2, "200 K": 12.7, "298 K": 15.7, "600 K": 20.7, "1000 K": 23.1}, "isochoric_specific_heat_at_298_K_J_per_g_K": 1.14, "mean_on_site_force_constant_N_per_m": {"Li": 40, "N": 970, "O": 392}, "rms_displacement_along_one_axis_at_298_K_Å": {"Li": 0.133, "N": 0.092, "O": 0.11}, "rms_displacement_along_one_axis_at_0_K_Å": {"Li": 0.094, "N": 0.053, "O": 0.065}, "rms_displacement_by_axis_at_298_K_Å": {"Li": {"c": 0.146, "perpendicular to c": 0.127}, "N": {"c": 0.096, "perpendicular to c": 0.09}, "O": {"c": 0.126, "perpendicular to c": 0.101}}}, "measured": ["The measured highest Raman-active phonon that isn't an LO mode is 1385 cm⁻¹, by polarised Raman spectroscopy, on a single crystal (Miller et al., The Journal of Chemical Physics, 1969).", "A measured frequency includes anharmonicity, which a harmonic one leaves out, and a mode that the measurement doesn't see can lie higher.", "Measured: heat capacity 80.12 J/(mol K) (298.15 K).", "Measured: heat capacity 83.3 J/(mol K) (298 K).", "Measured: standard entropy 90 J/(mol K) (298 K)."], "structure": {"cell": {"a": 4.676, "c": 14.959}, "sites": [["Li", "6b", 0, 0, 0], ["N", "6a", 0, 0, 0.25], ["O", "18e", 0.2675, 0, 0.25]], "relaxed_in": "r²SCAN", "starting_structure": "a calculated one from the Materials Project"}, "ground_state": {"method": "r²SCAN", "program": "dft", "energy_above_hull_meV_per_atom": 0, "magnetic_order": "none"}, "notes_on_the_results": {"notes": ["The zone's boundary is listed only where a wave doubles the cell. The softest mode there has 73% of its kinetic energy on O and 21% on N, and moves the atoms mostly perpendicular to c."]}, "run_times": {"this_property": ["r²SCAN single point, 30 runs: from 6 s (10 atoms, 128 k-points) to 17 s (20 atoms, 64 k-points) on 4 vCPUs (AMD EPYC), summing to 6.5 min.", "r²SCAN single point, 33 runs (40 atoms, 32 k-points): 9 to 13 s each on 16 vCPUs (AMD EPYC), summing to 5.7 min.", "r²SCAN DFPT permittivity and Born charges with their ground state (10 atoms, 108 k-points, further k-points of its own for the field's response): 13 s on 4 vCPUs (AMD EPYC).", "phonopy, phonon spectrum and thermal properties from given force constants (10 atoms): 4 s on 4 vCPUs (Intel Xeon).", "phonopy, phonon density of states from given force constants (10 atoms): 2 s on 4 vCPUs (Intel Xeon).", "phonopy, phonon dispersion from given force constants (10 atoms): 1 s on 4 vCPUs (Intel Xeon).", "Together these used 2.0 vCPU-hours."]}}